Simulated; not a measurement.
{"formula": "Mg14AlCrO16", "space_group": "Pmmm", "property": "electric field gradients and quadrupole couplings", "method": {"name": "r²SCAN+U (U = 1 eV on Cr)", "program": "dft", "known_error": "In our tests on 74 crystals, none a known magnet or with a U, 83 quadrupole couplings lay typically 10% from the measured ones, but small ones can be far off, and in four salts with nearly degenerate d orbitals Fe's Mössbauer splittings were mostly 1.6 to 3 times too large."}, "notes": ["The gradients are for atoms at rest. Vzz is the tensor's principal value of largest size. A coupling is the size of eQVzz/h, for the isotope's tabulated quadrupole moment Q (Stone, IAEA, INDC(NDS)-0833, 2021). A site's number counts its element's sites in the structure's order.", "The gradients are those of the magnetic state, whose order, uneven filling of the orbitals or slight distortion can give a site a gradient or an asymmetry that the structure's symmetry forbids. Where it makes a site's atoms differ, the largest is given. An NQR line leaves out the hyperfine field of that order, which would split it.", "The remaining notes are on the crystal's structure and ground state.", "In our tests on oxides, the gap in r²SCAN with a U missed measured ones by 0.5 eV on average, and was about as often too wide as too narrow.", "r²SCAN+U can choose the wrong magnetic order, or give one to a crystal that really has none."], "caution": "Some of these results are doubtful; see the notes after them.", "structure": {"cell": {"a": 4.182, "b": 8.496, "c": 8.505}, "sites": [["Mg", "1a", 0, 0, 0], ["Mg", "1c", 0, 0, 0.5], ["Mg", "2o", 0.5, 0.2497, 0], ["Mg", "2p", 0.5, 0.2486, 0.5], ["Mg", "2s", 0.5, 0, 0.2514], ["Mg", "2t", 0.5, 0.5, 0.2519], ["Mg", "4u", 0, 0.2498, 0.2532], ["Al", "1e", 0, 0.5, 0], ["Cr", "1g", 0, 0.5, 0.5], ["O", "1b", 0.5, 0, 0], ["O", "1d", 0.5, 0, 0.5], ["O", "1f", 0.5, 0.5, 0], ["O", "1h", 0.5, 0.5, 0.5], ["O", "2m", 0, 0.2628, 0], ["O", "2n", 0, 0.2314, 0.5], ["O", "2q", 0, 0, 0.2424], ["O", "2r", 0, 0.5, 0.2134], ["O", "4v", 0.5, 0.2512, 0.2489]], "relaxed_in": "r²SCAN+U (U = 1 eV on Cr)", "starting_structure": "a calculated one from the Materials Project"}, "values": {"sites": {"Mg1": {"Vzz_1e21_V_per_m2": 2.08, "asymmetry": 0.41, "isotope": "25Mg", "quadrupole_coupling_size_MHz": 10.0, "highest_NQR_line_MHz": 2.92}, "Mg2": {"Vzz_1e21_V_per_m2": -2.67, "asymmetry": 0.71, "isotope": "25Mg", "quadrupole_coupling_size_MHz": 12.8, "highest_NQR_line_MHz": 3.56}, "Mg3": {"Vzz_1e21_V_per_m2": 0.32, "asymmetry": 0.31, "isotope": "25Mg", "quadrupole_coupling_size_MHz": 1.54, "highest_NQR_line_MHz": 0.454}, "Mg4": {"Vzz_1e21_V_per_m2": -0.57, "asymmetry": 0.69, "isotope": "25Mg", "quadrupole_coupling_size_MHz": 2.76, "highest_NQR_line_MHz": 0.77}, "Mg5": {"Vzz_1e21_V_per_m2": -0.48, "asymmetry": 0.49, "isotope": "25Mg", "quadrupole_coupling_size_MHz": 2.33, "highest_NQR_line_MHz": 0.669}, "Mg6": {"Vzz_1e21_V_per_m2": -0.21, "asymmetry": 0.3, "isotope": "25Mg", "quadrupole_coupling_size_MHz": 1.0, "highest_NQR_line_MHz": 0.295}, "Mg7": {"Vzz_1e21_V_per_m2": 0.62, "asymmetry": 0.65, "isotope": "25Mg", "quadrupole_coupling_size_MHz": 3.0, "highest_NQR_line_MHz": 0.842}, "Al": {"Vzz_1e21_V_per_m2": -4.81, "asymmetry": 0.43, "Vzz_axis": "along c (towards a neighbouring O)", "isotope": "27Al", "quadrupole_coupling_size_MHz": 17.1, "highest_NQR_line_MHz": 4.95}, "Cr": {"Vzz_1e21_V_per_m2": 7.83, "asymmetry": 0.45, "isotope": "53Cr", "quadrupole_coupling_size_MHz": 28.4, "highest_NQR_line_MHz": 14.7}, "O1": {"Vzz_1e21_V_per_m2": 0.65, "asymmetry": 0.87, "isotope": "17O", "quadrupole_coupling_size_MHz": 0.399, "highest_NQR_line_MHz": 0.108}, "O2": {"Vzz_1e21_V_per_m2": 1.25, "asymmetry": 0.44, "isotope": "17O", "quadrupole_coupling_size_MHz": 0.773, "highest_NQR_line_MHz": 0.224}, "O3": {"Vzz_1e21_V_per_m2": 3.74, "asymmetry": 0.37, "isotope": "17O", "quadrupole_coupling_size_MHz": 2.31, "highest_NQR_line_MHz": 0.676}, "O4": {"Vzz_1e21_V_per_m2": -0.9, "asymmetry": 0.87, "isotope": "17O", "quadrupole_coupling_size_MHz": 0.555, "highest_NQR_line_MHz": 0.15}, "O5": {"Vzz_1e21_V_per_m2": 2.44, "asymmetry": 0.46, "isotope": "17O", "quadrupole_coupling_size_MHz": 1.51, "highest_NQR_line_MHz": 0.436}, "O6": {"Vzz_1e21_V_per_m2": -1.06, "asymmetry": 0.95, "isotope": "17O", "quadrupole_coupling_size_MHz": 0.658, "highest_NQR_line_MHz": 0.175}, "O7": {"Vzz_1e21_V_per_m2": 0.24, "asymmetry": 0.32, "isotope": "17O", "quadrupole_coupling_size_MHz": 0.149, "highest_NQR_line_MHz": 0.044}, "O8": {"Vzz_1e21_V_per_m2": 1.71, "asymmetry": 0.22, "isotope": "17O", "quadrupole_coupling_size_MHz": 1.06, "highest_NQR_line_MHz": 0.316}, "O9": {"Vzz_1e21_V_per_m2": 0.38, "asymmetry": 0.18, "isotope": "17O", "quadrupole_coupling_size_MHz": 0.235, "highest_NQR_line_MHz": 0.07}}}, "ground_state": {"method": "r²SCAN+U", "program": "dft", "energy_above_hull_meV_per_atom": 114, "magnetic_order": "antiferromagnetic"}, "notes_on_the_results": {"notes": ["By Löwdin's projections, Al's p orbital along the axis of Vzz holds 0.50 electrons, and the two across it 0.48 each on average. These counts move charge from anions to cations, so they compare only between sites with like neighbours, and to about 0.03 electron. In our tests an imbalance of under 0.2 electron followed the gradient poorly.", "Where the asymmetry is near 1, Vzz's sign and axis say little.", "The remaining notes are on the crystal's structure and ground state.", "The lowest calculated mixture of competing phases rests on the fitted energy of Cr, with which that metal's compounds are usually off by 0.1 eV for each of its atoms, and seldom by over 0.3. Alloys and other metal-rich compounds of Cr are left out in r²SCAN+U, and one of them might lower the mixture.", "The electrons with a U may settle in several states, and this is the lowest that a search found in this cell."]}, "run_times": {"this_property": ["r²SCAN+U single point with electric field gradients (64 atoms, 96 k-points, spin-polarised): 46 s on 16 vCPUs (AMD EPYC).", "r²SCAN+U single point (64 atoms, 96 k-points, spin-polarised): 77 s on 16 vCPUs (AMD EPYC).", "Together these used 33 vCPU-minutes."]}}